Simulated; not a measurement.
{"formula": "Zn4SeS3", "space_group": "P-43m", "property": "a dopant's or impurity's charge states, levels and formation energy", "of": {"defect": "I on Se's site"}, "series": ["Guests on Se's site in Zn4SeS3 (P-43m)", "I on Se's site in different crystals"], "results": {"r²SCAN": {"method": {"name": "r²SCAN supercell at one k-point, searched from several starting structures in PBEsol, corrected for its size, and set against HSE06's band edges, with the energies of the states that are stable or nearly so from a larger supercell of 96 atoms", "program": "VASP 6.6.1 for the supercells and the alignment of the band edges, and our DFT code for the host's permittivities, gap in HSE06 and competing phases, with our own scripts for the search, the relaxations and the size correction", "known_error": "As it's run here, 16 levels of single donors were 0.12 eV from measured ones on average, or 39% of their mean depth. It gave no value for 4 more, which may be the harder ones. The tests of the method as it's run here weren't blind: the calculation, and our rules for which values count, were refined after results on those cases had been seen, though nothing was fitted to them. With earlier builds and no larger supercell, a blind test missed our pass mark on 20 donors, whose depths were 0.15 eV from measured ones on average (75% of the mean depth). Formation energies were checked only for 8 interstitial 3d metals in Si, and were 0.43 eV (16%) from measured ones on average, and mostly too low.", "formation_energies": "They are VASP's, all lowered by 0.01 eV, which is our DFT code's difference from it on single points at a charge of +1, each with its own elements. That is because VASP's PAW files here are lighter."}, "values": {"host_band_gap_in_HSE06_eV": 3.03, "stable_charges": [1, 0], "transition_levels": [{"charges": "+1/0", "rests_on": "a hydrogen-like model with r²SCAN's band mass", "above_valence_band_eV": 3.0, "below_conduction_band_eV": 0.03, "kind": "shallow donor"}], "formation_energy_with_fermi_level_at_valence_band_top_eV": {"+1": -1.06, "0": 1.94, "-1": 5.18}, "formation_energy_with_fermi_level_in_mid_gap_eV": 0.45, "growth_for_these_energies": {"favours_the_defect": "most", "chemical_potentials_from_elements_at_0_K_eV": {"I": -1.06, "Se": -1.7}, "in_equilibrium_with": ["the phases into which the crystal would decompose, in its place", "I₂ gas at 1000 K and 1 bar", "elemental Zn", "solid ZnSe from the Materials Project"]}}, "bader_charges": {"method": "Bader's partition of r²SCAN's density in our DFT code, on VASP's structures and spins, in units of e. They are usually much smaller than formal charges.", "by_the_cell's_charge": {"+1": {"guest": -0.4, "atom_that_it_replaces": -0.84, "nearest_neighbours": [{"element": "Zn", "count": 4, "mean_charge": 0.94, "in_the_perfect_crystal": 0.93}]}}}, "second_code": {"method": "Our DFT code repeated the stable states in r²SCAN as single points on VASP's structures and spins, with its own PAW files and its own energies of the elements. It then searched each for a lower electronic state, with the spin free and the atoms held. The structures, the band edges, any change in a larger supercell and any hydrogen-like estimate are taken from the first calculation, so those aren't checked.", "formation_energy_from_the_elements_in_mid_gap": {"VASP_eV": 1.11, "dft_eV": 1.1, "difference_as_percent": -0.9}, "search_by_charge": {"+1": "It found no state more than 0.05 eV lower."}}}, "HSE06": {"method": {"name": "HSE06 supercell at one k-point, with the atoms relaxed from where r²SCAN left them after a search in PBEsol, and corrected for its size, with r²SCAN's changes of energy in a larger supercell of 96 atoms", "program": "Our DFT code, after the semilocal runs in VASP 6.6.1, with our own scripts for the search, the relaxations and the size correction", "known_error": "As it's run here, 19 levels of single donors were 0.10 eV from measured ones on average, or 32% of their mean depth. It gave no value for 1 more, which may be the harder ones. The tests of the method as it's run here weren't blind: the calculation, and our rules for which values count, were refined after results on those cases had been seen, though nothing was fitted to them. With an earlier build of VASP, no larger supercell and the atoms held, a blind test missed our pass mark on 20 donors, whose depths were 0.13 eV from measured ones on average (59% of the mean depth)."}, "values": {"host_band_gap_eV": 3.03, "stable_charges": [1, 0], "transition_levels": [{"charges": "+1/0", "rests_on": "a hydrogen-like model with r²SCAN's band mass", "above_valence_band_eV": 3.0, "below_conduction_band_eV": 0.03, "kind": "shallow donor"}]}}, "DD-RSH-CAM": {"method": {"name": "DD-RSH-CAM supercell at one k-point, with the atoms relaxed from where r²SCAN left them after a search in PBEsol, and corrected for its size, with r²SCAN's changes of energy in a larger supercell of 96 atoms", "program": "Our DFT code, after the semilocal runs in VASP 6.6.1, with our own scripts for the search, the relaxations and the size correction", "known_error": "As it's run here, 20 levels of single donors were 0.15 eV from measured ones on average, or 50% of their mean depth, and mostly too deep. The tests of the method as it's run here weren't blind: the calculation, and our rules for which values count, were refined after results on those cases had been seen, though nothing was fitted to them. With an earlier build of VASP, no larger supercell and the atoms held, a blind test missed our pass mark on 17 donors, whose depths were 0.19 eV from measured ones on average (79% of the mean depth)."}, "values": {"host_band_gap_eV": 3.71, "stable_charges": [1, -1], "further_charges_may_be_stable": true, "transition_levels": [{"charges": "+1/-1", "above_valence_band_eV": 3.66, "below_conduction_band_eV": 0.05}]}}}, "agreement": "The functionals r²SCAN, HSE06 and DD-RSH-CAM agree that this defect can turn positive (a donor level), but not on whether it can also turn negative (an acceptor level): in r²SCAN and HSE06 it is stable at a charge of +1 and 0; in DD-RSH-CAM at +1 and −1. A level counts here however deep it is, and needn't dope the crystal. Further charges may be stable in DD-RSH-CAM. The one level that can be compared is (+1/0): r²SCAN and HSE06 make it shallow by the same hydrogen-like model, and differ by under 1% of the gap. These results aren't independent: the hybrids start from r²SCAN's structures and spins, or from each other's, and try no other charge, and r²SCAN takes HSE06's band edges.", "formation_energy_from_the_elements_in_mid_gap": {"about": "The guest comes from its element at 0 K, and any atom that it replaces returns to its own, so no compound limits their chemical potentials. The Fermi level is in the middle of HSE06's gap, and each method has its own lowest charge there. The elements have r²SCAN's structures and magnetic orders in each method, but for weak moments and moves worth under 0.05 eV, and any change that r²SCAN found in a larger supercell is added in each. Unless it's noted otherwise, the r²SCAN and rev-vdW-DF2 values are VASP's, shifted by our DFT code's difference from it on single points in r²SCAN. The HSE06 value comes from the same code and supercells as its levels, with no dispersion forces. The rev-vdW-DF2 value comes from single points in VASP on r²SCAN's structures and spins, at each charge within 0.5 eV of the lowest in r²SCAN. HSE06's and rev-vdW-DF2's formation energies haven't been checked against measurements.", "r²SCAN": {"program": "VASP, shifted towards our DFT code", "charge": 1, "energy_eV": 1.1}, "HSE06": {"program": "our DFT code", "charge": 1, "energy_eV": 1.09, "by_charge_with_fermi_level_at_valence_band_top_eV": {"+1": -0.42}}, "rev-vdW-DF2": {"program": "VASP, shifted towards our DFT code", "charge": 1, "energy_eV": 1.03}, "agreement": {"on_the_sign": "they agree", "spread_eV": 0.07, "spread_as_percent_of_the_mean_size": 7}}, "explaining_quantities": {"about": "These are for the first supercell, and the charges that came out stable, except those whose energy is only an estimate. Each functional relaxes from the last one's structure, and stops once it's predicted to gain under 8 meV more (16 in r²SCAN, after its first step), so distances may be a few hundredths of an Å off its own minimum, or still the last one's. One k-point can split bonds that should be equal, by as much as 6% for a soft centre in a narrow gap, and so a splitting of that size doesn't show a real distortion. A guest's move off its site may be false too. Orbitals are Kohn–Sham ones at the supercell's one k-point, which misses the band edges, and count from that functional's own valence-band top with no correction for the cell's charge, so they aren't transition levels. The nearest atoms needn't all be bonded.", "host_band_edges_on_r²SCAN's_structure_with_the_mean_potentials_aligned": {"r²SCAN": {"valence_band_top_eV": 0.0, "conduction_band_bottom_eV": 2.4}, "HSE06": {"valence_band_top_eV": -0.42, "conduction_band_bottom_eV": 2.62}}, "host_static_permittivity_in_r²SCAN_principal_values": [8.8, 8.8, 8.8], "r²SCAN": {"moments_and_shares": "within VASP's atomic spheres", "nearest_atoms_of_the_replaced_atom_Å": {"Zn": [2.42, 2.42, 2.42, 2.42]}, "by_charge": {"+1": {"no_atom_moved_in_this_functional": true, "nearest_atoms_Å": {"Zn": [2.7, 2.7, 2.71, 2.71]}, "guest_off_its_site_Å": 0.0, "largest_move_of_a_host_atom_Å": 0.29, "the_cell's_moment_μB": 0, "highest_filled_orbital": {"eV": -0.55, "percent_on_the_guest": 0}, "lowest_empty_orbital": {"eV": 3.46, "percent_on_the_guest": 0}}}}, "HSE06": {"moments_and_shares": "Hirshfeld's and Voronoi's, in our DFT code", "nearest_atoms_of_the_replaced_atom_Å": {"Zn": [2.42, 2.42, 2.42, 2.42]}, "by_charge": {"+1": {"no_atom_moved_in_this_functional": true, "nearest_atoms_Å": {"Zn": [2.7, 2.7, 2.71, 2.71]}, "guest_off_its_site_Å": 0.0, "largest_move_of_a_host_atom_Å": 0.29, "the_cell's_moment_μB": 0, "highest_filled_orbital": {"eV": -0.58, "percent_on_the_guest": 0}, "lowest_empty_orbital": {"eV": 4.12, "percent_on_the_guest": 0}}}}, "DD-RSH-CAM": {"moments_and_shares": "Hirshfeld's and Voronoi's, in our DFT code", "nearest_atoms_of_the_replaced_atom_Å": {"Zn": [2.42, 2.42, 2.42, 2.42]}, "by_charge": {"+1": {"nearest_atoms_Å": {"Zn": [2.7, 2.7, 2.7, 2.7]}, "guest_off_its_site_Å": 0.0, "largest_move_of_a_host_atom_Å": 0.28, "the_cell's_moment_μB": 0, "highest_filled_orbital": {"eV": -0.56, "percent_on_the_guest": 0}, "lowest_empty_orbital": {"eV": 4.76, "percent_on_the_guest": 0}}, "-1": {"nearest_atoms_Å": {"Zn": [2.67, 2.67, 2.68, 3.33]}, "guest_off_its_site_Å": 0.18, "largest_move_of_a_host_atom_Å": 1.08, "the_cell's_moment_μB": 0, "highest_filled_orbital": {"eV": 2.31, "percent_on_the_guest": 0}, "lowest_empty_orbital": {"eV": 4.89, "percent_on_the_guest": 0}}}}}, "structure": {"host": {"relaxed_in": "r²SCAN", "relaxed_by": "our DFT code", "cell": {"a": 5.459}, "sites": [["Zn", "4e", 0.2564, 0.2564, 0.2564], ["Se", "1a", 0, 0, 0], ["S", "3c", 0, 0.5, 0.5]], "starting_structure": "an ordered model of a disordered alloy, made by putting other elements into a structure from the Materials Project or the Crystallography Open Database and relaxing it with the learned potential PET-OMat"}, "defect_in_r²SCAN": {"supercell_vectors_Å": [[-5.459, -5.459, 5.459], [-5.459, 5.459, 5.459], [-5.459, 0.0, -10.918]], "the_16_nearest_atoms_from_the_guest_by_charge_Å": {"+1": [["Zn", 1.56, -1.56, -1.56], ["Zn", -1.56, -1.56, 1.56], ["Zn", -1.57, 1.56, -1.57], ["Zn", 1.57, 1.56, 1.57], ["S", -2.75, 0.01, 2.75], ["S", 2.75, 0.01, -2.75], ["S", 0.01, -2.75, 2.75], ["S", -2.75, -2.75, -0.01], ["S", -0.01, 2.75, 2.75], ["S", -0.01, -2.75, -2.75], ["S", -2.75, 2.75, 0.01], ["S", 2.75, -2.75, 0.01], ["S", 0.01, 2.75, -2.75], ["S", 2.76, 2.75, -0.01], ["S", 2.76, -0.01, 2.75], ["S", -2.75, -0.01, -2.76]]}}}, "notes": {"on all the methods": ["Charges from +1 to −3 were calculated, in a supercell of 48 atoms whose images lie 9.5 Å apart. There, at one mean-value k-point, away from Γ, VASP relaxed 36 defect structures with PBEsol, and then, with r²SCAN, the best at each charge that the defect held. A relaxation stops, often at its first step in the second functional, once it is predicted to gain under 4 meV more in the first or 8 meV in the second (16 after its first step), and that gain is counted. One that runs out of steps may have up to 50 meV left. The size correction (after Kumagai and Oba) uses a static permittivity of 8.8. Of the structures in PBEsol, 12 began from random distortions, at charges of +1, 0 and −1. Where PBEsol left other forms near the best there, the lowest few were relaxed in r²SCAN too. Last, five in PBEsol began from the best structure of a nearby charge. That stage found no clearly lower state that is counted.", "Only the nearest neighbours are listed, so longer bonds may be left out.", "Every value leaves out spin–orbit coupling, which in r²SCAN narrows the host's gap by 0.05 eV (2%).", "The host was relaxed with its symmetry kept. On a coarser k-mesh that both codes took, VASP's gap with the supercell's PAW files differs from our DFT code's in HSE06 by −0.020 eV (−0.7%), and in DD-RSH-CAM by −0.018 eV (−0.5%).", "DD-RSH-CAM's share of exact exchange comes from the electronic permittivity in r²SCAN, and wasn't made self-consistent. Fitted to the screening in the random-phase approximation on r²SCAN's bands, its inverse range is 1.28 Å⁻¹.", "The search can still miss a lower structure. In 91 settled defects of a random sample, twelve further random starting structures at each charge that they held lowered the least energy at some Fermi level by over 0.1 eV in 11, in r²SCAN's first supercell. The median of those falls was 0.4 eV (17% of the gap), and the largest 1.9 eV. Counting unstable charges too, 27 of 424 states fell by over 0.1 eV. This record's values include no such further random structures.", "To scale any error here, 0.1 eV is 3.3% of this crystal's gap in HSE06. The tests and other runs of ours that the methods' notes cite mostly used earlier builds of the programs."], "on r²SCAN": ["Aligned by the mean electrostatic potential, HSE06's valence-band top lies 0.42 eV below r²SCAN's, and its conduction-band bottom 0.22 eV above r²SCAN's, whose gap is 2.40 eV with the supercell's settings. Unless it is said below, a deep level stays put while those edges move, so its depth changes by that edge's shift.", "With r²SCAN, VASP also relaxed the states that are stable or nearly so in a larger supercell, of 96 atoms whose images lie 13.4 Å apart, and corrected them likewise. That changed their energies by −0.03 eV at +1 and −0.02 eV at −1. The results include those changes, while the structures are the first cell's. Any other charge takes the change of the nearest one that was repeated. Counting from the valence-band top, the first cell alone gave (+1/0) shallow, about 0.034 eV from the conduction-band bottom by a hydrogen-like model.", "The level (+1/0) is shallow: no deeper state of its electron was found by a search that began in PBEsol, and a hydrogen-like model with a calculated band mass of 0.19 free-electron masses binds it by roughly 0.034 eV. No negative state was found to be stable in the gap (though the crossing (+1/−1) lies only 0.09 eV inside the conduction band).", "At a charge of +1, it has 4 Zn at 2.71 Å, where Se had 4 Zn at 2.42 Å.", "At a charge of −1 it or the atoms near it can rearrange, but the best such structure that was found misses being stable by 0.21 eV where it comes nearest: it has 3 Zn at 2.68 Å, where Se had 4 Zn at 2.42 Å (of which 1 Zn is now 3.52 Å away), and one Zn atom has moved 1.2 Å away from the defect's site.", "These energies put the crystal 8 meV per atom above its competing phases of other formulas, which is within the functional's error, so it is taken as level with them, which narrows the chemical potentials' range or fixes them.", "With the Fermi level at the valence-band top, the formation energy is 9.25 eV at a charge of −2 and 12.73 eV at −3. By these runs those charges are never stable, and in a larger cell the defect may not keep them.", "I₂ is taken as no richer than at 1000 K and 1 bar, and all else is at 0 K. With the Fermi level less than 1.06 eV above the valence-band top its energy is below zero, so it would form until it had pushed the Fermi level back.", "HSE06 often makes so wide a gap too narrow, by a few tenths of an eV or, in the widest, by over 2 eV, so levels may lie further from one edge or both than is given, and one just inside the true gap may be missed. The edges' error also passes into the formation energies of charged states, and of those with a shallow or localised carrier.", "The chemical potentials rest on energies at 0 K in r²SCAN, by our DFT code, of the elements, the host and any competing phases, each relaxed within its symmetry and searched for lower magnetic states in small cells. Those phases were picked from lists of known and predicted crystals by earlier calculations and learned potentials' estimates, so one may have been missed. Unmeasured cells that seem to be only the host with a little of the guest weren't counted."], "on HSE06": ["Our DFT code then relaxed the perfect cell and five of the defect's structures in HSE06, on the same lattice. The perfect cell's atoms hardly moved. The valence-band top and the gap of 3.03 eV are HSE06's by our DFT code for the crystal's own cell, whose atoms were relaxed likewise, but on a k-mesh and with its symmetry kept. That hardly changed the gap.", "At each structure's end our DFT code searched for a lower electronic state, with the net spin free. The atoms were held in that search, so it can miss a state that is lower only once they have moved. For the states that count it found none more than 0.03 eV lower.", "With r²SCAN, VASP also relaxed the states that are stable or nearly so in a larger supercell, of 96 atoms whose images lie 13.4 Å apart, and corrected them likewise. That changed their energies by −0.03 eV at +1 and −0.02 eV at −1. HSE06 wasn't run in that cell, and its energies at those charges are given the same changes. Any other charge takes the change of the nearest one that was repeated.", "As the Fermi level rises through the gap, the defect's charge goes from +1 to 0. (+1/0) is shallow: no deeper state of its electron was found, and a hydrogen-like model with a calculated band mass of 0.19 free-electron masses binds it by roughly 0.034 eV. No negative state was found to be stable in the gap (though the crossing (+1/−1) lies only 0.17 eV inside the conduction band).", "Counting from the valence-band top, the study from r²SCAN's energies, in the same gap, has (+1/0) shallow, about 0.034 eV from the conduction-band bottom by a hydrogen-like model.", "At a charge of +1, it has 4 Zn at 2.71 Å, where Se had 4 Zn at 2.42 Å.", "At a charge of −1 it can rearrange, but the best such structure that was found misses being stable by 0.38 eV where it comes nearest: it has 3 Zn at 2.67 Å, where Se had 4 Zn at 2.42 Å (of which 1 Zn is now 3.41 Å away), and one Zn atom has moved 1.1 Å away from the defect's site.", "The defect's own relaxation in HSE06 gained 0.00 eV at +1, 0.00 eV at 0, 0.02 eV at −1, 0.02 eV at −2 and 0.02 eV at −3.", "A shallow level's depth isn't the hybrid's own, since the model takes the mass and permittivity that the study in r²SCAN used. HSE06 often makes so wide a gap too narrow, by a few tenths of an eV or, in the widest, by over 2 eV, so levels may lie further from one edge or both than is given, and one just inside the true gap may be missed."], "on DD-RSH-CAM": ["Our DFT code then relaxed the perfect cell and five of the defect's structures in DD-RSH-CAM, on the same lattice. The perfect cell's atoms hardly moved. The valence-band top and the gap of 3.71 eV are DD-RSH-CAM's by our DFT code for the crystal's own cell, whose atoms were relaxed likewise, but on a k-mesh and with its symmetry kept. That widened the gap by 0.01 eV. DD-RSH-CAM's share of exact exchange falls from 100% at short range to 18% at long range, which is the inverse of the crystal's electronic permittivity, and is half way between at 0.4 Å.", "At each structure's end our DFT code searched for a lower electronic state, with the net spin free. The atoms were held in that search, so it can miss a state that is lower only once they have moved. For the states that count it found none more than 0.03 eV lower.", "With r²SCAN, VASP also relaxed the states that are stable or nearly so in a larger supercell, of 96 atoms whose images lie 13.4 Å apart, and corrected them likewise. That changed their energies by −0.03 eV at +1 and −0.02 eV at −1. DD-RSH-CAM wasn't run in that cell, and its energies at those charges are given the same changes. Any other charge takes the change of the nearest one that was repeated.", "As the Fermi level rises through the gap, the defect's charge goes from +1 to −1. (+1/−1) lies 3.66 eV above the valence-band top and 0.05 eV below the conduction-band bottom. It takes more than one electron at once, but there the charge 0 lies 0.02 eV higher by a hydrogen-like estimate, so near that a negative U isn't shown.", "Counting from the valence-band top, the study from r²SCAN's energies, in HSE06's gap of 3.0 eV, has (+1/0) shallow, about 0.034 eV from the conduction-band bottom by a hydrogen-like model.", "At a charge of +1, it has 4 Zn at 2.70 Å, where Se had 4 Zn at 2.42 Å. At a charge of −1, it has 3 Zn at 2.67 Å, where Se had 4 Zn at 2.42 Å (of which 1 Zn is now 3.33 Å away), and one Zn atom has moved 1.1 Å away from the defect's site.", "The defect's own relaxation in DD-RSH-CAM gained 0.00 eV at +1, 0.01 eV at 0, 0.06 eV at −1, 0.06 eV at −2 and 0.07 eV at −3.", "A charge of 0 came out stable in r²SCAN, and here its energy is only an estimate, so the level that skips it may be false.", "The level (+1/−1) lies so near the conduction-band bottom that the charge −1 may not be stable."]}, "run_times": ["HSE06 single point, with a search for lower states, in our DFT code (48 atoms): 111 s on 8 vCPUs (AMD EPYC).", "HSE06 relaxation, with a search for lower states, in our DFT code, 6 runs (48 atoms): 55 to 238 s each on 8 vCPUs (AMD EPYC, Intel Xeon).", "HSE06 band edges of the host in our DFT code (8 atoms): 5 s on 16 vCPUs (AMD EPYC).", "HSE06 relaxation of the host's own cell in our DFT code (8 atoms): 12 s on 8 vCPUs (AMD EPYC).", "HSE06 band edges of the host in our DFT code (8 atoms): 9 s on 8 vCPUs (AMD EPYC).", "DD-RSH-CAM single point, with a search for lower states, in our DFT code (48 atoms): 128 s on 8 vCPUs (AMD EPYC).", "DD-RSH-CAM relaxation, with a search for lower states, in our DFT code, 6 runs (48 atoms): 63 to 320 s each on 8 vCPUs (AMD EPYC, Intel Xeon).", "DD-RSH-CAM band edges of the host in our DFT code (8 atoms): 8 s on 16 vCPUs (AMD EPYC).", "DD-RSH-CAM relaxation of the host's own cell in our DFT code (8 atoms): 11 s on 8 vCPUs (AMD EPYC).", "DD-RSH-CAM band edges of the host in our DFT code (8 atoms): 12 s on 8 vCPUs (AMD EPYC).", "HSE06 single point of a reference in our DFT code, 2 runs (3 to 4 atoms): 17 s each on 8 vCPUs (AMD EPYC).", "r²SCAN single point, with a search for lower states, in our DFT code, 2 runs (48 atoms): 29 to 72 s each on 8 vCPUs (AMD EPYC, Intel Xeon).", "r²SCAN single point of a reference in our DFT code, 2 runs (3 to 4 atoms): 3 to 11 s each on 8 vCPUs (AMD EPYC)."]}